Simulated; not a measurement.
{"formula": "Ta", "space_group": "Im-3m", "property": "relaxed structure and ground state", "method": {"name": "vdW-DF2", "program": "VASP 6.6.1", "in_general": "The crystal is relaxed with density functional theory in VASP, a plane-wave PAW code, using vdW-DF2, a nonlocal van der Waals functional, with spin. DFT starts from a learned potential's guess (PET-MAD or PET-OMat) where that lies near the starting structure, and from the starting structure too where the guess goes far. A few collinear magnetic orders are tried wherever a moment survives, and the relaxation keeps the starting symmetry unless such an order lowers it. All this is at 0 K, for perfectly ordered crystals, without zero-point energy, spin–orbit coupling or a Hubbard U. VASP gives the energies, forces and stresses, and our own optimiser moves the atoms and the cell, with the stress corrected for the finite cutoff."}, "structure": {"cell": {"a": 3.377}, "sites": [["Ta", "2a", 0, 0, 0]], "relaxed_in": "vdW-DF2", "starting_structure": "a measured one from the Crystallography Open Database", "before_relaxation": {"space_group": "Im-3m", "cell": {"a": 3.303}, "sites": [["Ta", "2a", 0, 0, 0]]}}, "values": {"volume_Å3_per_atom": 19.26, "density_g_per_cm3": 15.6, "formation_energy_eV_per_atom": 0.0, "band_gap_eV": 0.0, "magnetic_order": "none"}, "measured": ["Measured at an unlisted temperature: a = 3.303 Å (Mueller, Scripta Metallurgica, 1977; COD 1541266). The relaxed volume is 6.9% larger."], "notes_on_the_results": {"notes": ["Relaxed Ta: space group Im-3m, 1 atom in the primitive cell, 19.26 Å³ per atom, 15.60 g/cm³", "Neighbours: Ta has 14 Ta (8 at 2.92 and 6 at 3.38 Å).", "Formation energy: 0.000 eV per atom, from bcc Ta (space group Im-3m).", "Magnetism: no moments. No lower state came from starting with parallel or opposed spins. The first, coarse run had moments, which died in the relaxation.", "Band gap (vdW-DF2): none, so it is a metal. The density of states at the Fermi level, averaged over about 0.1 eV, is 1.45 per eV per atom."]}, "run_times": {"this_calculation": ["VASP, vdW-DF2 single point, 6 runs (light settings): from 7 s (1 atom, 13×13×13 k-mesh) to 31 s (2 atoms, 1,024 k-points, spin-polarised) on 16 vCPUs, summing to 91 s.", "The learned potential PET-OMat, finite-difference Hessian to precondition DFT's relaxation, 3 runs (1 atom): 9 to 12 s each on 4 vCPUs (AMD EPYC), summing to 31 s.", "VASP, vdW-DF2 relaxation, 3 runs (1 atom, 3 steps): from 47 s (18×18×18 k-mesh) to 67 s (14×14×14 k-mesh, spin-polarised) on 16 vCPUs (AMD EPYC), summing to 2.9 min.", "VASP, vdW-DF2 single point with band energies (1 atom, 13×13×13 k-mesh, bands at 198 k-points): 20 s on 16 vCPUs (AMD EPYC).", "Together these used 78 vCPU-minutes."]}}